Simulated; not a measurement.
{"material": "amorphous Ti₈₅Hf₁₅ oxide", "nominal_atomic_percent": {"Hf": 5.0, "O": 66.67, "Ti": 28.33}, "how_its_cells_were_made": "The learned potential PET-MAD-S 1.6 cooled 6 melts of about 99 atoms (starting temperature 2700 to 3600 K) at 59 to 79 K/ps, with its pressure corrected to DFT's, to 45% of their starting temperature, and then to 300 K in a few ps. VASP, in r²SCAN+rVV10 without spin, then relaxed each glass's atoms and volume at 0 K. Springs kept the hot anions from pairing. So fast a quench leaves more disorder than a real glass has, and the composition may really crystallise or unmix.", "cell": "Number 6 of 6. One cell's values scatter about the glass's.", "atoms_in_the_cell": {"Hf": 5, "O": 66, "Ti": 28}, "structure": {"method": "A learned potential's quench, last relaxed in r²SCAN+rVV10 by our DFT code.", "cubic_cell_side_angstrom": 10.419, "positions_angstrom": {"Hf": [[8.6, 8.83, 4.09], [3.25, 9.73, 3.99], [4.76, 4.5, 7.42], [8.24, 7.99, 0.91], [0.67, 8.38, 9.09]], "O": [[0.91, 3.02, 2.01], [3.59, 3.75, 3.53], [1.62, 6.42, 9.0], [9.78, 9.76, 5.46], [6.98, 8.93, 10.08], [0.81, 10.28, 8.03], [8.34, 3.65, 9.93], [5.72, 3.02, 8.45], [3.36, 5.98, 0.61], [1.58, 8.2, 0.6], [6.14, 7.49, 1.71], [8.94, 8.95, 8.24], [1.75, 8.71, 3.06], [10.2, 7.47, 4.24], [1.28, 6.06, 2.5], [0.56, 7.52, 7.18], [8.19, 7.56, 5.76], [5.55, 5.61, 9.04], [6.23, 8.23, 7.53], [6.33, 5.9, 3.9], [1.94, 6.72, 5.36], [3.11, 1.69, 6.2], [0.21, 2.03, 9.96], [8.68, 1.95, 1.63], [0.32, 4.62, 10.27], [5.26, 1.92, 3.07], [9.67, 7.17, 10.22], [3.69, 6.47, 3.29], [6.4, 5.44, 6.47], [2.11, 9.59, 5.68], [4.44, 9.87, 7.26], [6.16, 2.46, 0.87], [6.6, 8.75, 4.19], [4.68, 0.31, 0.03], [2.8, 1.44, 8.72], [2.76, 1.26, 3.66], [10.11, 9.8, 10.35], [8.4, 6.86, 2.76], [2.04, 0.4, 1.0], [0.57, 4.62, 6.97], [4.21, 8.88, 2.35], [5.54, 4.92, 1.56], [8.68, 5.82, 8.08], [4.66, 7.98, 10.04], [4.41, 8.31, 4.99], [7.11, 3.62, 3.25], [2.64, 8.9, 8.54], [5.42, 3.32, 5.64], [0.81, 4.42, 4.31], [6.73, 10.24, 1.85], [4.89, 0.41, 4.88], [3.8, 6.62, 7.41], [7.83, 0.9, 9.22], [9.34, 9.05, 2.2], [3.17, 4.68, 5.94], [8.89, 5.08, 4.82], [3.42, 3.07, 0.71], [9.16, 4.7, 2.03], [9.48, 1.64, 7.36], [7.25, 0.04, 6.55], [7.52, 6.02, 0.39], [10.4, 2.11, 5.02], [2.94, 4.36, 8.49], [8.14, 2.98, 5.8], [8.0, 0.68, 4.04], [0.32, 0.51, 2.96]], "Ti": [[2.63, 0.23, 7.38], [0.68, 9.71, 1.57], [2.16, 4.98, 9.97], [9.9, 3.08, 0.92], [3.18, 1.35, 0.02], [4.13, 2.22, 4.8], [5.3, 6.27, 0.2], [8.85, 1.01, 5.78], [7.0, 4.19, 5.03], [2.46, 7.29, 1.96], [1.05, 1.98, 3.48], [9.06, 5.42, 9.75], [7.16, 1.47, 2.55], [5.37, 7.43, 3.54], [1.92, 5.89, 7.13], [4.26, 8.15, 8.22], [10.01, 5.77, 3.38], [6.92, 2.51, 9.65], [2.61, 5.23, 4.28], [5.72, 9.54, 5.81], [0.78, 8.28, 5.59], [7.31, 5.31, 2.3], [7.47, 6.81, 7.09], [9.98, 3.83, 5.71], [9.9, 0.81, 8.95], [4.72, 3.31, 1.98], [7.41, 9.66, 8.38], [5.42, 9.35, 0.92]]}}, "density": {"method": "The volume that VASP's r²SCAN+rVV10 gave after the learned potential's quench.", "known_error": "It was 4% from the measured density (root mean square) in 45 oxide glasses and dense films.", "g_per_cm3": 4.83}, "thermal_conductivity": {"method": "Calculated by the harmonic theory of Allen and Feldman, in r²SCAN+rVV10 without spin, by our plane-wave PAW DFT code. That relaxed the cell's atoms again at its volume, to 0.003 eV/Å, and found its force constants by perturbation theory, at 500 eV and Γ. They were interpolated to 4×4×4 wavevectors, with the long-ranged forces of the Born charges. A mode's diffusivity sums its couplings to the others by the heat flux, and we gave that sum's delta function a Gaussian's standard deviation of 1.2 meV, which is four spacings of the lower half of the modes. The modes have Bose–Einstein statistics, and the structure is frozen at every temperature. Anharmonicity, the long free paths of sound waves, any electrons' heat and a film's interfaces are left out.", "known_error": "It usually reads low, and it failed its check on films. For about 55 bulk oxide glasses at room temperature, it gave a median 0.8 of the measured value, and 0.65 to 1.1 for eight in ten. About a quarter of those were measured as diffusivities, which we multiplied by our own heat capacities. For 19 oxide and nitride films the median was 0.8 too, but that range was 0.5 to 1.6, and it predicted the changes between one laboratory's films no better than assuming none. In–Zn and In–Ga–Zn oxides read 0.45 to 0.75, and no oxide of Hf or Zr could be checked. Other temperatures are nearly unchecked, and the cold values can be much lower still, as Si₃N₄'s was at 100 K.", "at_300_k_w_per_m_k": 1.11, "along_x_y_and_z_at_300_k_w_per_m_k": [1.14, 1.06, 1.13], "by_temperature_w_per_m_k": {"100 K": 0.482, "150 K": 0.719, "200 K": 0.893, "250 K": 1.02, "300 K": 1.11, "400 K": 1.22, "500 K": 1.29, "600 K": 1.33}}, "dielectric_response": {"method": "Perturbation theory in r²SCAN+rVV10 by our DFT code, on a shifted 2×2×2 mesh, with the ions' part from the harmonic modes at Γ. One soft mode can dominate that part in a cell.", "known_error": "These weren't themselves checked against measurements. In 356 oxide cells both constants were a median 2% above those of a method in VASP, whose static constant erred by about 25% against measured oxides. That one was 1.6 to 1.8 times too high for five of nine films with much La or Zr, and only 0.4 to 0.6 of the four highest measured constants, those of Nb₂O₅, SrTa₂O₆, LaLuO₃ and a bismuth borate.", "electronic_dielectric_constant": 5.4, "static_dielectric_constant": 31.1, "mean_born_charges_e": {"Hf": 5.46, "O": -2.65, "Ti": 5.26}}, "run_times": ["r²SCAN+rVV10 relaxation, perturbation theory with a field and Allen–Feldman sums in our DFT code (99 atoms): 551 s on 16 vCPUs (AMD EPYC)."]}